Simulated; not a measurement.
{"material": "amorphous Al₉₅Si₅ oxynitride with 23% N", "nominal_atomic_percent": {"Al": 40.12, "N": 13.29, "O": 44.48, "Si": 2.11}, "how_its_cells_were_made": "The learned potential PET-MAD-S 1.6 cooled 6 melts of about 98 atoms (starting temperature 3500 to 4300 K) at 78 to 94 K/ps, with its pressure corrected to DFT's, to 45% of their starting temperature, and then to 300 K in a few ps. VASP, in r²SCAN+rVV10 without spin, then relaxed each glass's atoms and volume at 0 K. Springs kept the hot anions from pairing. So fast a quench leaves more disorder than a real glass has, and the composition may really crystallise or unmix.", "cell": "Number 4 of 6. One cell's values scatter about the glass's.", "atoms_in_the_cell": {"Al": 41, "N": 13, "O": 46, "Si": 2}, "structure": {"method": "A learned potential's quench, last relaxed in r²SCAN+rVV10 by our DFT code.", "cubic_cell_side_angstrom": 10.381, "positions_angstrom": {"Al": [[6.39, 0.42, 8.45], [9.52, 8.21, 0.99], [4.61, 7.94, 5.96], [10.36, 6.45, 3.28], [3.46, 1.23, 7.32], [2.2, 8.69, 7.66], [7.03, 1.46, 3.05], [9.04, 4.1, 8.16], [2.73, 10.1, 10.01], [2.67, 6.07, 3.85], [7.64, 6.99, 5.12], [7.87, 5.36, 0.6], [0.5, 8.03, 5.6], [8.65, 9.13, 7.1], [10.34, 7.11, 8.86], [10.19, 1.14, 4.02], [5.31, 4.26, 1.75], [1.64, 3.58, 2.43], [1.52, 9.02, 2.7], [4.24, 7.08, 8.97], [3.14, 0.68, 2.04], [1.29, 2.65, 9.26], [0.38, 5.17, 0.46], [5.26, 5.44, 5.93], [9.05, 1.45, 7.2], [3.28, 4.56, 0.25], [8.75, 8.99, 3.78], [6.71, 7.25, 2.12], [5.39, 2.04, 0.42], [7.9, 0.52, 0.59], [5.85, 4.82, 9.06], [5.93, 0.46, 5.89], [2.78, 10.18, 4.89], [7.51, 4.83, 3.57], [0.75, 5.58, 6.27], [7.27, 7.83, 9.52], [5.27, 9.51, 0.71], [3.31, 2.82, 4.49], [8.8, 3.36, 5.49], [3.6, 7.18, 1.22], [0.1, 10.19, 9.34]], "N": [[4.17, 0.66, 0.49], [1.08, 6.53, 4.74], [9.18, 9.78, 0.11], [7.95, 7.23, 0.73], [7.44, 0.11, 6.99], [0.27, 2.45, 2.8], [4.69, 5.11, 7.71], [4.94, 3.81, 10.33], [6.67, 5.37, 2.07], [9.05, 8.3, 5.52], [1.66, 3.76, 0.33], [10.12, 8.24, 2.73], [8.19, 3.19, 3.72]], "O": [[5.19, 7.92, 1.64], [2.51, 7.44, 2.59], [8.6, 0.35, 3.64], [0.23, 6.99, 0.26], [9.91, 10.32, 7.66], [4.53, 9.65, 5.65], [9.2, 4.31, 1.17], [8.0, 2.96, 7.06], [10.05, 2.61, 8.47], [3.02, 10.18, 8.18], [3.03, 2.26, 2.8], [3.81, 5.26, 1.93], [3.67, 7.7, 7.47], [2.92, 2.75, 8.1], [8.79, 5.98, 3.91], [4.09, 6.5, 4.95], [4.25, 3.71, 5.75], [6.6, 10.35, 1.69], [5.91, 6.65, 9.37], [1.12, 8.73, 9.06], [2.92, 1.44, 5.6], [2.05, 4.74, 6.96], [7.22, 8.01, 3.63], [1.02, 10.23, 4.04], [5.19, 1.22, 7.41], [2.43, 4.27, 3.97], [3.76, 8.51, 10.18], [6.26, 9.31, 9.49], [1.89, 9.96, 1.26], [1.38, 0.97, 9.64], [8.25, 1.93, 1.55], [6.81, 1.47, 9.8], [0.72, 7.14, 7.23], [7.6, 4.63, 9.31], [3.33, 9.86, 3.29], [10.12, 5.28, 9.04], [3.18, 6.2, 10.06], [9.83, 1.88, 5.61], [1.9, 9.05, 5.98], [5.79, 2.59, 2.1], [6.77, 5.22, 5.09], [6.21, 7.28, 6.25], [9.6, 4.72, 6.41], [6.0, 1.33, 4.45], [0.83, 5.29, 2.24], [8.65, 7.82, 8.37]], "Si": [[3.46, 4.08, 7.2], [9.19, 3.02, 2.3]]}}, "density": {"method": "The volume that VASP's r²SCAN+rVV10 gave after the learned potential's quench.", "known_error": "It was 4% from the measured density (root mean square) in 45 oxide glasses and dense films.", "g_per_cm3": 3.09}, "thermal_conductivity": {"method": "Calculated by the harmonic theory of Allen and Feldman, in r²SCAN+rVV10 without spin, by our plane-wave PAW DFT code. That relaxed the cell's atoms again at its volume, to 0.003 eV/Å, and found its force constants by perturbation theory, at 500 eV and Γ. They were interpolated to 4×4×4 wavevectors, with the long-ranged forces of the Born charges. A mode's diffusivity sums its couplings to the others by the heat flux, and we gave that sum's delta function a Gaussian's standard deviation of 1.6 meV, which is four spacings of the lower half of the modes. The modes have Bose–Einstein statistics, and the structure is frozen at every temperature. Anharmonicity, the long free paths of sound waves, any electrons' heat and a film's interfaces are left out.", "known_error": "It usually reads low, and it failed its check on films. For about 55 bulk oxide glasses at room temperature, it gave a median 0.8 of the measured value, and 0.65 to 1.1 for eight in ten. About a quarter of those were measured as diffusivities, which we multiplied by our own heat capacities. For 19 oxide and nitride films the median was 0.8 too, but that range was 0.5 to 1.6, and it predicted the changes between one laboratory's films no better than assuming none. In–Zn and In–Ga–Zn oxides read 0.45 to 0.75, and no oxide of Hf or Zr could be checked. Other temperatures are nearly unchecked, and the cold values can be much lower still, as Si₃N₄'s was at 100 K.", "cautions": ["Some of these results are doubtful; see the notes after them."], "at_300_k_w_per_m_k": 1.49, "along_x_y_and_z_at_300_k_w_per_m_k": [1.39, 1.51, 1.57], "by_temperature_w_per_m_k": {"100 K": 0.555, "150 K": 0.891, "200 K": 1.15, "250 K": 1.35, "300 K": 1.49, "400 K": 1.68, "500 K": 1.79, "600 K": 1.85}, "notes_on_the_results": {"cautions": ["In this cell, halving or doubling the Gaussian changes the value at 100 K by 11%."]}}, "dielectric_response": {"method": "Perturbation theory in r²SCAN+rVV10 by our DFT code, on a shifted 2×2×2 mesh, with the ions' part from the harmonic modes at Γ. One soft mode can dominate that part in a cell.", "known_error": "These weren't themselves checked against measurements. In 356 oxide cells both constants were a median 2% above those of a method in VASP, whose static constant erred by about 25% against measured oxides. That one was 1.6 to 1.8 times too high for five of nine films with much La or Zr, and only 0.4 to 0.6 of the four highest measured constants, those of Nb₂O₅, SrTa₂O₆, LaLuO₃ and a bismuth borate.", "electronic_dielectric_constant": 3.09, "static_dielectric_constant": 9.11, "mean_born_charges_e": {"Al": 2.7, "N": -2.17, "O": -1.92, "Si": 3.03}}, "run_times": ["r²SCAN+rVV10 relaxation, perturbation theory with a field and Allen–Feldman sums in our DFT code (102 atoms): 371 s on 16 vCPUs (AMD EPYC)."]}